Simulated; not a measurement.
{"formula": "Ba(BF4)F", "space_group": "Pmn2_1", "property": "band gap", "method": {"name": "HSE06, without phonons or spin–orbit coupling, but for the values that name the coupling", "program": "our DFT code"}, "notes": ["Coordinates of k are in the reciprocal axes of the conventional cell."], "structure": {"cell": {"a": 4.984, "b": 8.501, "c": 4.483}, "sites": [["Ba", "2a", 0, 0.1609, 0], ["B", "2a", 0, 0.6393, 0.095], ["F", "2a", 0, 0.4857, -0.0013], ["F", "2a", 0, 0.6511, 0.4054], ["F", "2a", 0, 0.9826, 0.4974], ["F", "4b", 0.2286, 0.7204, 0.9887]], "relaxed_in": "r²SCAN", "starting_structure": "a calculated one, made by putting other elements into a structure from the Materials Project or the Crystallography Open Database and relaxing it with the learned potential PET-OMat"}, "values": {"band_gap_eV": 10.01, "gap_type": "indirect", "valence_top_at": "zone-boundary point k = (0.5, 0, 0.5)", "conduction_bottom_at": "Γ", "least_direct_gap_eV": 10.04, "least_direct_gap_at": "Γ", "band_gap_with_spin_orbit_eV": 10.0}, "ground_state": {"method": "r²SCAN", "program": "our DFT code", "energy_above_hull_meV_per_atom": 0, "band_gap_eV": 8.7, "magnetic_order": "none"}, "notes_on_the_results": {"notes": ["The gap with spin–orbit coupling is HSE06's, less the 0.01 eV that the coupling takes from the gap in r²SCAN on this structure.", "The remaining notes are on the crystal's structure and ground state.", "An estimate puts this formula's other structure higher. It rests on a stored DFT result in VASP's r²SCAN, shifted by a fit to the scale of our DFT code's r²SCAN. Only the shift depends on a structure that a learned potential relaxed."], "on_the_method": {"known_error": "In our tests on 19 halides to which it gave over 6 eV, HSE06 was 2 eV narrower than the measured gap on average."}}, "run_times": {"this_property": ["Our DFT code, HSE06 single point with band energies (14 atoms, 32 k-points, bands at 1 k-point): 15 s on 16 vCPUs (AMD EPYC).", "Our DFT code, r²SCAN+SOC single point with band energies (14 atoms, 48 k-points, with a search for the band edges over many further k-points): 39 s on 16 vCPUs (AMD EPYC).", "Together these used 14 vCPU-minutes.", "Of these, the runs added for a study of the band edges with spin–orbit coupling (methods run: r²SCAN+SOC) used 10 vCPU-minutes.", "A calculation may also rest on runs that weren't added for it."]}}